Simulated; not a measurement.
{"formula": "Cs2BaI2Cl2", "space_group": "I4/mmm", "property": "refractive index and optical absorption", "method": {"name": "r²SCAN+rVV10 by independent particles, moved to HSE06's gap, without excitons, local fields, phonons or spin–orbit coupling", "program": "dft", "known_error": "In our tests on 54 crystals with direct gaps over 1.2 eV, it missed the refractive index measured below the gap by 3% on average, while Abbe numbers were about a quarter too high, and absorption near the edge was often only half the measured."}, "notes": ["The onsets rest on HSE06's gap, which is too narrow in such halides, and leave out excitons, which lower a real edge and so take back part of that error. In our tests on five, that gap lay from 1.5 eV under the measured edge of absorption to 0.3 above it.", "The remaining notes are on the crystal's structure and ground state.", "The gap of a halide in r²SCAN+rVV10 is typically 25 to 35% too narrow, by our tests.", "With spin–orbit coupling a gap in r²SCAN+rVV10 is usually too narrow, so it needn't be nearer the real one than the gap without."], "caution": "Some of these results are doubtful; see the notes after them.", "structure": {"cell": {"a": 5.877, "c": 19.396}, "sites": [["Cs", "4e", 0, 0, 0.3681], ["Ba", "2a", 0, 0, 0], ["I", "4e", 0, 0, 0.1742], ["Cl", "4c", 0, 0.5, 0]], "relaxed_in": "r²SCAN+rVV10", "starting_structure": "a calculated one from the Alexandria database"}, "values": {"refractive_index_at_long_wavelengths": 1.69, "electronic_permittivity": 2.87, "refractive_index_at_589_nm": 1.73, "refractive_index_at_589_nm_by_polarisation": {"across c": 1.71, "along c": 1.76}, "birefringence_at_long_wavelengths": 0.038, "birefringence_at_589_nm": 0.044, "abbe_number": 29, "onset_of_direct_absorption_at_1_per_μm_eV": 5.03, "onset_above_band_gap_eV": 0.04, "onset_of_direct_absorption_at_10_per_μm_eV": 5.57, "direct_absorption_at_589_nm_per_μm": 0, "efficiency_of_an_ideal_solar_cell_0.5_μm_thick_by_direct_absorption_percent": 0.0}, "ground_state": {"method": "r²SCAN+rVV10", "program": "dft", "energy_above_hull_meV_per_atom": 97, "magnetic_order": "none"}, "notes_on_the_results": {"notes": ["Every transition is moved up by 0.48 eV, which makes the least direct gap 4.99 eV, as in HSE06. That is also its band gap.", "The transition across r²SCAN+rVV10's least direct gap, at Γ, is allowed: its Kane energy 2|p|²/m is 3.38 eV, as a mean over polarisations (5.1 across c and 0.00 along c). That is summed over the 2 transitions within about 0.03 eV of the lowest. Another strong transition lies only 0.06 eV higher, and isn't counted.", "The polarisations' onsets lie close together: their spread, from where one reaches 1 per μm to where all do, is 0.06 eV.", "Up to 12 eV, the mean ε₂, smoothed by 0.1 eV, has a peak of 4.8 at 7.9 eV.", "Spin–orbit coupling, which is left out, narrows the least direct gap by 0.32 eV, and may move the onsets by as much."]}, "run_times": {"this_property": ["HSE06 single point with band energies (7 atoms, 25 k-points, bands at 5 k-points): 20 s on 16 vCPUs (Intel Xeon).", "r²SCAN+rVV10 single point with independent-particle optics (7 atoms, 75 k-points, 98 bands, k·p interpolation between the k-points): 36 s on 4 vCPUs (Intel Xeon).", "r²SCAN+rVV10 single point with independent-particle optics (7 atoms, 75 k-points, 1 k-point for the optics, 34 empty bands): 22 s on 4 vCPUs (Intel Xeon).", "Together these used 9.2 vCPU-minutes."]}}